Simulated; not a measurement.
{"formula": "SrPtSb2", "space_group": "P2_1/m", "property": "electric field gradients and quadrupole couplings", "method": {"name": "r²SCAN+rVV10", "program": "dft", "known_error": "These runs use's own PAW data, which differ from the ground state's."}, "notes": ["The gradients are for atoms at rest. Vzz is the tensor's principal value of largest size. A coupling is the size of eQVzz/h, for the isotope's tabulated quadrupole moment Q (Stone, IAEA, INDC(NDS)-0833, 2021). A site's number counts its element's sites in the structure's order.", "Spin–orbit coupling is left out, which can move the gradients at and beside Pt and Sb. In our tests it moved some heavy elements' by next to nothing, and Bi's in Bi₂Se₃ by over half.", "We haven't compared a gradient at Pt with measurement, so the known error doesn't cover it."], "caution": "Some of these results are doubtful; see the notes after them.", "structure": {"cell": {"a": 4.689, "b": 5.01, "c": 9.343, "beta": 104.5}, "sites": [["Sr", "2e", 0.1056, 0.25, 0.213], ["Pt", "2e", 0.3145, 0.25, 0.6293], ["Sb", "2e", 0.4664, 0.25, 0.9203], ["Sb", "2e", 0.7452, 0.25, 0.4901]], "relaxed_in": "r²SCAN+rVV10", "starting_structure": "a calculated one from the Alexandria database"}, "values": {"sites": {"Sr": {"Vzz_1e21_V_per_m2": 0.57, "asymmetry": 0.89, "isotope": "87Sr", "quadrupole_coupling_size_MHz": 4.22, "highest_NQR_line_MHz": 0.657}, "Pt": {"Vzz_1e21_V_per_m2": 6.28, "asymmetry": 0.03, "Vzz_axis": "along b"}, "Sb1": {"Vzz_1e21_V_per_m2": 30.7, "asymmetry": 0.59, "isotope": "121Sb", "quadrupole_coupling_size_MHz": 403, "highest_NQR_line_MHz": 114}, "Sb2": {"Vzz_1e21_V_per_m2": -16.4, "asymmetry": 0.5, "isotope": "121Sb", "quadrupole_coupling_size_MHz": 215, "highest_NQR_line_MHz": 61.9}}}, "ground_state": {"method": "r²SCAN+rVV10", "program": "dft", "energy_above_hull_meV_per_atom": 54, "magnetic_order": "none"}, "notes_on_the_results": {"notes": ["By Löwdin's projections in the DFT code, Pt's d orbitals hold 9.08 electrons, and dxy + dx²−y² − (dxz + dyz)/2 − dz² is +0.06, with z along the axis of Vzz. These counts move charge from anions to cations, so they compare only between sites with like neighbours, and to about 0.03 electron. A positive imbalance makes Vzz more positive, but uneven p orbitals, which aren't counted, often outweigh it.", "The gradient at Pt is what is left of large parts that cancel.", "At Sr, Sb1 and Sb2, a coarser mesh of k-points may change the gradient by up to a quarter, or by 0.04 × 10²¹ V/m² where it is small.", "Where the asymmetry is near 1, Vzz's sign and axis say little.", "The remaining notes are on the crystal's structure and ground state.", "The crystal's structure is within 0.1 Å of space group Cmcm."]}, "run_times": {"this_property": ["r²SCAN+rVV10 single point with electric field gradients (8 atoms, 1,890 k-points): 1.8 min on 16 vCPUs (Intel Xeon).", "r²SCAN+rVV10 single point with electric field gradients on a coarser k-mesh as a check (8 atoms, 924 k-points): 2.5 min on 4 vCPUs (Intel Xeon).", "r²SCAN+rVV10 single point (8 atoms, 440 k-points): 15 s on 16 vCPUs (AMD EPYC).", "Together these used 42 vCPU-minutes."]}}